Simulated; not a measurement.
{"formula": "Ag3PSe4", "space_group": "Pmn2_1", "property": "point defect", "of": {"defect": "F on Se's site", "site": ["Se", "4b", 0.2252, 0.6372, 0.5032]}, "method": {"name": "HSE06 supercell at one k-point, with the atoms held where r²SCAN left them after a search in PBEsol, and corrected for its size", "program": "VASP 6.6.1, with our DFT code for the band gap and the permittivities, and pydefect 0.10.1 for the correction", "known_error": "Twenty donors' levels were 0.13 eV from measured ones on average, but the eight deeper than 0.1 eV were 0.3 off and the worst 1.2."}, "notes": ["Charges from +1 to −1 were calculated, in a supercell of 48 atoms whose images lie 9.9 Å apart. There, at one mean-value k-point, away from Γ, VASP relaxed eleven defect structures with PBEsol, and then, with r²SCAN, the best at each charge that the defect held. A relaxation stops, often at its first step in the second functional, once it is predicted to gain under 4 meV more in the first or 8 meV in the second, and that gain is counted. One that runs out of steps may have up to 50 meV left. The size correction (after Kumagai and Oba) uses a static permittivity of 10.7 to 11.8 by axis. Of two sites it is on the one that is lowest at a charge of +1, by 0.19 eV in PBEsol. Its other charges were started only there, and on another site its levels may differ.", "A DX centre isn't ruled out, since the search has missed that deep state of charge −1 in other such donors. Only the nearest neighbours are listed, so longer bonds may be left out.", "A shallow level's depth isn't the hybrid's own, since the model takes its mass and permittivity from the study in r²SCAN.", "The remaining notes are on the crystal's structure and ground state.", "r²SCAN puts Cu's and Ag's filled d levels too high, so such a compound's gap is typically 0.6 to 1.1 eV too narrow, and can close."], "caution": "Some of these results are doubtful; see the notes after them.", "values": {"host_band_gap_eV": 1.41, "stable_charges": [1, 0], "transition_levels": [{"charges": "+1/0", "above_valence_band_eV": 1.38, "below_conduction_band_eV": 0.02, "kind": "shallow donor"}]}, "structure": {"cell": {"a": 7.959, "b": 7.343, "c": 6.674}, "sites": [["Ag", "2a", 0, 0.1622, 0], ["Ag", "4b", 0.2045, 0.2793, 0.3778], ["P", "2a", 0, 0.7984, 0.4077], ["Se", "2a", 0, 0.0645, 0.5694], ["Se", "2a", 0, 0.8105, 0.0744], ["Se", "4b", 0.2252, 0.6372, 0.5032]], "relaxed_in": "r²SCAN", "starting_structure": "a calculated one from the Materials Project"}, "ground_state": {"method": "r²SCAN", "program": "our DFT code", "energy_above_hull_meV_per_atom": 2, "magnetic_order": "none"}, "notes_on_the_results": {"notes": ["VASP then ran HSE06 on three of the defect's structures and on the perfect cell, with the atoms held. Those are the states that were stable in r²SCAN or might become so, and the hybrid hasn't tested any other charge. The valence-band top is the perfect cell's highest level, moved by r²SCAN's step from its k-point to the true top, and the gap of 1.4 eV is HSE06's by our DFT code.", "As the Fermi level rises through the gap, the defect's charge goes from +1 to 0. (+1/0) is shallow: no deeper state of its electron was found, and a hydrogen-like model with a calculated band mass of 0.2 free-electron masses binds it by roughly 0.021 eV. No negative state was found to be stable in the gap (though −1 misses by only 0.01 eV).", "Counting from the valence-band top, the study from r²SCAN's energies, in the same gap, has (+1/−1) at 1.27 eV.", "At a charge of +1, it has 1 P at 1.59 Å, where Se had 1 P at 2.24 Å and 3 Ag at 2.63 to 2.76 Å, and lies 0.8 Å off the site, and 2 Ag atoms have moved 1.1 to 1.3 Å away from the defect's site.", "At a charge of −1 at least one starting structure didn't settle, or rearranged the whole cell, and is left out. It didn't settle on every site, so a lower one may have been missed.", "The remaining notes are on the crystal's structure and ground state.", "The crystal's relaxation moved far from the starting structure."]}, "run_times": {"this_property": ["Our DFT code, r²SCAN single point (16 atoms, 36 k-points): 24 s on 4 vCPUs (AMD EPYC).", "Our DFT code, HSE06 single point with band energies (16 atoms, 54 k-points, bands at 1 k-point): 6.0 min on 16 vCPUs (Intel Xeon).", "Our DFT code, r²SCAN single point with band energies (16 atoms, 54 k-points, bands at 4 k-points): 28 s on 4 vCPUs (AMD EPYC).", "Our DFT code, r²SCAN DFPT Γ-point phonons, permittivity and Born charges with their ground state (16 atoms, 72 k-points, 252-point k-mesh for the density and further k-points of its own for the field's response): 6.7 min on 16 vCPUs (Intel Xeon).", "pydefect, finite-size charge corrections, 13 runs: 2 to 4 s each on 4 vCPUs, summing to 28 s.", "Its runs, timed or not, include those on the perfect crystal, and the semilocal search for the defect's structures."]}}